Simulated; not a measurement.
{"material": "amorphous TeO₂", "defect": "Ti in place of Te", "method": "These results are calculated by density functional theory, in the hybrid HSE06 unless a key names another functional. The film is modelled by 6 periodic cells, with no surface, which were chosen from 8 for a low energy and a wide gap. First the learned potential PET-MAD-S 1.6 quenched them from the melt at about 50 K/ps, with springs to keep hot anions from pairing. r²SCAN then aged each by keeping whichever of over 100 local disturbances lowered it, and r²SCAN+rVV10 relaxed it to zero stress. Plain r²SCAN then relaxed its atoms once more. Each site is a random Te atom of a cell. The film only relaxes about the defect, and isn't melted or annealed with it, so an impurity that was there during growth may be bonded otherwise. Our plane-wave PAW DFT code relaxed each charge at fixed volume and spin, first in r²SCAN (500 eV) from distorted starts and from the neighbouring charges' structures, and then in HSE06 (450 eV) from the best of those, at Γ. Spin–orbit coupling and zero-point motion are left out. Charged cells have Kumagai and Oba's correction, and vertical levels that of Gake et al., both in our own code, with the film's dielectric constants from perturbation theory in r²SCAN, at Γ in one to three of its cells.", "known_error": "In our tests, mostly on vacancies, H and main-group guests in oxides and nitrides, a site's thermodynamic level in HSE06 moved by 0.05 eV in VASP at the same structures (root mean square), by 0.2 in a cell four times as large, and by 0.2 with 60% more starts, which moved a mean of six sites by 0.1. Most hardly moved, and a few by 1 eV or more. Those starts moved HSE06's vertical levels by 0.4 eV, and formation energies in both HSE06 and r²SCAN by 0.2, apart from two sites in Si₃N₄. Where we compared them, HSE06's gaps of such cells lay from about 1.5 eV under measured ones (SiO₂ and AlN) to about 1 over (Nb₂O₅), so whether a level near an edge is in a real film's gap isn't settled.", "check_against_measurements": "In HSE06, eleven vertical levels in amorphous oxides were 0.9 eV from measured absorption, photoemission and detrapping energies (root mean square), which misses our bar of 0.6, though an absorption also has the attraction that these leave out. The error in a change was 1.2 eV, against 2.1 for predicting none. HSE06's thermodynamic levels in two silicate glasses failed against redox potentials in melts: under 80% of pairs were in order, and changes were worse than predicting none. A melt compensates each charge and these cells don't, and the errors follow the defect's charge, by about 1 eV for each unit.", "definitions": "A level is the Fermi level at which two relaxed charges are equal in energy, whatever barrier lies between them. A vertical level keeps the atoms of its first charge, and has no attraction between electron and hole. Each method's edges are its own highest filled and lowest empty levels of the same cell with nothing added. They can be tail states, and they and the film's own traps can lie on the miscoordinated atoms that a fast quench leaves. U is the level at which a charge gains an electron less that at which it loses one. It is given only at sites where every carrier is on or beside the defect, and the spin on the Ti changes in both steps with no bond between anions made or broken, so its mean needn't be the difference of the mean levels. A carrier counts as spread if under about half of it lies in a sphere of 15 atoms' volume. So small a cell can't hold a shallow, hydrogen-like state. A state with no unpaired electron is spin-restricted. Each method has its own state of each charge, which is the lowest that it found, except that one with a spread carrier has to be 0.7 eV lower to count, and one with a carrier trapped elsewhere 0.5 eV. Charges that weren't tried can be lower, as the film itself can trap further carriers. A bond is any contact within 0.45 Å of the covalent radii's sum that no third atom bridges at over 80°. Formation energies have the Fermi level at the method's own valence edge, and exchange atoms with ω-Ti and trigonal Te. They leave out what the glass itself gained, where undoing the defect shows a gain. If the Ti held all the change, its formal valence would be the charge plus 4. An atom's spin or share is that in its Voronoi cell.", "charges_tried": ["+1", "0", "−1", "−2"], "site": "5 of 6", "place_angstrom": [9.38, 10.82, 1.13], "bonds_of_the_Te_that_was_there_in_r2scan": "O at 1.92, O at 1.96, O at 2.02, O at 2.27 Å", "the_host_cells_atoms_by_number_of_bonds_in_r2scan": {"O": {"1": 1, "2": 65, "3": 2}, "Te": {"3": 4, "4": 25, "5": 5}}, "structure_before_relaxing_made_from_the_r2scan_host": {"lattice_angstrom": [[12.574, 0.032, -0.291], [0.032, 11.665, -0.038], [-0.258, -0.028, 11.181]], "positions_angstrom": {"O1": [0.52, 10.68, 10.92], "O2": [9.91, 9.44, 11.04], "O3": [12.0, 6.35, 7.0], "O4": [8.89, 9.52, 8.34], "O5": [4.93, 3.18, 3.25], "O6": [6.46, -0.12, 7.55], "O7": [4.6, 9.56, 8.52], "O8": [0.68, 1.21, 1.85], "O9": [9.01, 0.64, 2.84], "O10": [11.09, 11.69, 1.12], "O11": [9.61, 11.72, 9.86], "O12": [6.36, 7.55, 6.19], "O13": [-0.22, 10.76, 5.29], "O14": [4.66, 12.08, 9.46], "O15": [1.42, 6.63, 9.07], "O16": [10.98, 7.54, 3.97], "O17": [11.36, 1.47, 5.53], "O18": [5.61, 6.87, 1.09], "O19": [7.03, 4.69, 2.58], "O20": [1.68, 0.6, 4.21], "O21": [7.21, 0.38, 4.92], "O22": [8.12, 9.42, 5.86], "O23": [4.59, 0.65, 3.87], "O24": [3.28, 0.11, 6.55], "O25": [2.53, 8.53, 4.22], "O26": [6.28, 4.88, 5.24], "O27": [0.02, 3.37, 7.54], "O28": [4.79, 9.3, 2.68], "O29": [5.61, 9.98, 0.07], "O30": [5.69, 5.47, 7.79], "O31": [7.09, 2.93, 7.93], "O32": [1.32, 0.84, 9.11], "O33": [3.72, 7.37, 7.41], "O34": [8.34, 7.42, 3.87], "O35": [7.58, 5.13, 9.59], "O36": [7.89, 8.66, 1.48], "O37": [6.65, 11.11, 2.4], "O38": [5.49, 1.29, 0.87], "O39": [0.52, 7.61, 2.52], "O40": [2.51, 8.98, 1.06], "O41": [3.1, 2.18, 10.62], "O42": [5.11, 4.01, 11.7], "O43": [0.84, 6.34, 4.96], "O44": [9.68, 4.63, 2.77], "O45": [0.65, 10.22, 2.67], "O46": [10.0, 9.7, 2.61], "O47": [5.34, 10.16, 5.55], "O48": [10.81, 9.16, 6.41], "O49": [1.93, 9.74, 8.71], "O50": [10.05, 4.81, 7.82], "O51": [2.04, 5.76, 11.63], "O52": [7.14, 1.06, 10.08], "O53": [2.51, 4.11, 2.59], "O54": [10.71, 2.78, 1.19], "O55": [10.77, 4.08, 5.16], "O56": [1.33, 8.16, 6.81], "O57": [4.98, 7.26, 4.18], "O58": [8.3, 6.22, 0.66], "O59": [10.3, 7.45, 8.75], "O60": [10.53, 5.27, -0.52], "O61": [3.19, 4.52, 9.29], "O62": [9.31, 2.81, 9.74], "O63": [8.18, 2.91, 4.42], "O64": [10.93, 11.56, 7.61], "O65": [2.87, 2.57, 7.71], "O66": [3.0, 2.61, 5.1], "O67": [12.52, 3.76, 3.04], "O68": [0.62, 3.38, 0.46], "Te69": [6.67, 8.85, 4.73], "Te70": [9.65, 7.74, 2.56], "Te71": [0.66, 9.06, 1.11], "Te72": [5.09, 2.16, 10.44], "Te73": [8.06, 4.77, 4.2], "Te74": [10.74, 3.15, 3.32], "Te75": [2.0, 1.42, 6.29], "Te76": [3.09, 9.16, 7.18], "Te77": [2.12, -0.57, 10.08], "Te78": [0.92, 4.69, 1.84], "Te79": [2.96, 6.22, 10.08], "Te80": [5.95, 10.69, 9.18], "Te81": [5.45, 0.39, 5.89], "Te82": [9.3, 8.22, 6.93], "Te83": [7.28, 1.23, 3.2], "Te84": [7.06, 7.59, 0.18], "Te85": [10.67, 11.23, 5.78], "Te86": [1.27, 6.26, 6.94], "Te87": [11.96, 1.75, 0.25], "Te88": [10.88, 2.98, 6.72], "Te89": [5.0, 6.13, 6.02], "Te90": [8.67, 4.44, 11.09], "Te91": [3.6, 7.85, 2.86], "Te92": [8.45, 1.45, 8.8], "Te93": [0.02, 11.86, 3.44], "Te94": [11.26, 5.83, 8.82], "Te95": [3.37, 2.03, 3.28], "Te96": [0.31, 8.09, 4.4], "Te97": [7.46, 4.74, 7.73], "Te98": [5.14, 4.82, 2.17], "Te99": [10.5, 10.14, 9.27], "Te100": [1.91, 2.93, 9.31], "Te101": [4.96, 10.93, 1.55], "Ti102": [9.38, 10.82, 1.13]}}, "gap_in_hse06_ev": 3.88, "gap_in_r2scan_ev": 3.06, "levels": [{"charges": "+1/0", "above_valence_edge_in_hse06_ev": 0.6, "below_conduction_edge_in_hse06_ev": 3.28, "above_valence_edge_in_r2scan_ev": 0.18, "notes_on_hse06": ["Here a carrier lies mainly on the film's atoms beyond the defect's first neighbours at charge +1, in a trap that the film has anyway or that the defect made."]}, {"charges": "0/−1", "above_valence_edge_in_hse06_ev": 2.99, "below_conduction_edge_in_hse06_ev": 0.89, "above_valence_edge_in_r2scan_ev": 2.78}, {"charges": "−1/−2", "above_valence_edge_in_hse06_ev": 2.25, "below_conduction_edge_in_hse06_ev": 1.63, "above_valence_edge_in_r2scan_ev": 1.36, "notes_on_hse06": ["Here a carrier lies mainly on the film's atoms beyond the defect's first neighbours at charge −2, in a trap that the film has anyway or that the defect made."]}, {"charges": "0/−2", "above_valence_edge_in_hse06_ev": 2.62, "below_conduction_edge_in_hse06_ev": 1.26, "above_valence_edge_in_r2scan_ev": 2.07, "notes_on_hse06": ["Here a carrier lies mainly on the film's atoms beyond the defect's first neighbours at charge −2, in a trap that the film has anyway or that the defect made."]}], "vertical_levels": [{"from_charge": "−1", "to_charge": "0", "above_valence_edge_in_hse06_ev": 1.71, "below_conduction_edge_in_hse06_ev": 2.17}], "states_in_hse06": [{"charge": "+1", "unpaired_electrons": 1, "carriers": "some trapped elsewhere in the film", "lowest_of_the_charges_tried_at_fermi_levels": "below 0.60 eV", "formation_energy_in_r2scan_ev": -6.13, "correction_included_in_hse06_ev": 0.04, "bonds_of_the_added_Ti": "O at 1.78, O at 1.83, O at 1.86, O at 1.88, O at 2.54 Å", "atoms_with_most_spin": [{"atom": "Te81", "spin": 0.3, "from_the_added_atom_angstrom": 6.1, "bonds": "O at 1.86, O at 1.96, O at 2.00, O at 2.00, O at 2.05 Å"}, {"atom": "O6", "spin": 0.17, "from_the_added_atom_angstrom": 6.2, "bonds": "Te at 1.96, Te at 2.00 Å"}, {"atom": "O23", "spin": 0.16, "from_the_added_atom_angstrom": 5.8, "bonds": "Te at 2.00, Te at 2.06 Å"}, {"atom": "O21", "spin": 0.11, "from_the_added_atom_angstrom": 4.2, "bonds": "Te at 1.92, Te at 2.00 Å"}], "other_minima": [{"uncorrected_energy_over_this_in_hse06_ev": 0.48, "unpaired_electrons": 1}, {"uncorrected_energy_over_this_in_hse06_ev": 0.69, "unpaired_electrons": 1}], "unpaired_electrons_tried_in_either_method": [1], "starts": {"HSE06": 3, "r²SCAN": 10}, "largest_force_ev_per_angstrom": 0.039, "relaxed_positions_of_atoms_that_moved_over_0.15_angstrom": {"O2": [9.19, 9.76, 11.03], "O5": [4.97, 3.34, 3.16], "O6": [6.34, -0.02, 7.45], "O9": [8.76, 0.31, 2.47], "O10": [11.13, 11.5, 1.1], "O11": [9.64, 12.01, 9.82], "O13": [-0.08, 10.68, 5.39], "O16": [11.17, 7.17, 4.06], "O17": [11.52, 1.39, 5.66], "O18": [5.84, 6.84, 1.03], "O19": [7.09, 4.97, 2.66], "O20": [1.77, 0.66, 4.31], "O21": [7.19, 0.28, 4.73], "O22": [8.0, 9.51, 5.95], "O23": [4.71, 0.86, 3.96], "O24": [3.55, 0.31, 6.49], "O27": [0.2, 3.4, 7.42], "O28": [4.71, 9.2, 2.55], "O29": [5.51, 9.99, -0.04], "O31": [7.06, 3.07, 7.97], "O34": [8.52, 7.52, 4.28], "O35": [7.62, 5.3, 9.59], "O36": [7.98, 8.71, 1.83], "O37": [6.41, 11.02, 2.34], "O40": [2.42, 8.88, 0.88], "O42": [5.54, 3.93, 11.67], "O43": [1.04, 6.3, 4.98], "O45": [0.89, 10.24, 2.73], "O46": [10.34, 9.42, 2.75], "O48": [10.73, 9.08, 6.3], "O51": [1.91, 5.65, 11.67], "O54": [10.69, 2.59, 1.28], "O55": [10.69, 3.91, 5.21], "O57": [4.95, 7.01, 4.02], "O58": [8.56, 6.44, 0.59], "O62": [9.17, 2.95, 9.78], "O63": [8.07, 2.79, 4.27], "O64": [11.06, 11.36, 7.71], "O66": [3.05, 2.78, 5.12], "Te70": [9.76, 7.58, 2.86], "Te73": [8.07, 4.63, 4.27], "Te75": [2.14, 1.56, 6.32], "Te79": [2.84, 6.26, 10.19], "Te81": [5.46, 0.27, 5.73], "Te83": [7.12, 1.07, 2.99], "Te84": [7.29, 7.81, 0.34], "Te85": [10.82, 11.15, 5.88], "Te87": [11.98, 1.61, 0.36], "Te88": [11.04, 2.93, 6.79], "Te92": [8.37, 1.6, 8.8], "Te93": [0.17, 11.8, 3.58], "Te95": [3.4, 2.3, 3.26], "Te98": [5.32, 4.95, 1.96], "Te99": [10.3, 10.3, 9.45], "Te101": [4.77, 10.84, 1.44], "Ti102": [9.65, 10.59, 1.48]}}, {"charge": "0", "unpaired_electrons": 0, "lowest_of_the_charges_tried_at_fermi_levels": "above 0.60 eV and below 2.62 eV", "formation_energy_in_r2scan_ev": -5.95, "bonds_of_the_added_Ti": "O at 1.78, O at 1.84, O at 1.85, O at 1.87, O at 2.47 Å", "unpaired_electrons_tried_in_either_method": [0], "starts": {"HSE06": 1, "r²SCAN": 12}, "largest_force_ev_per_angstrom": 0.027, "relaxed_positions_of_atoms_that_moved_over_0.15_angstrom": {"O2": [9.21, 9.71, 11.01], "O5": [5.0, 3.36, 3.15], "O9": [8.76, 0.21, 2.41], "O10": [11.16, 11.43, 1.08], "O11": [9.62, 11.98, 9.81], "O12": [6.19, 7.63, 6.08], "O13": [-0.08, 10.68, 5.38], "O15": [1.38, 6.79, 9.09], "O16": [11.22, 7.09, 4.04], "O17": [11.52, 1.38, 5.67], "O18": [5.89, 6.84, 1.01], "O19": [7.09, 5.02, 2.67], "O20": [1.81, 0.63, 4.29], "O21": [7.23, 0.15, 4.66], "O22": [7.96, 9.57, 6.07], "O23": [4.74, 0.83, 3.81], "O24": [3.52, 0.3, 6.51], "O25": [2.6, 8.39, 4.24], "O26": [6.34, 4.87, 5.39], "O28": [4.7, 9.15, 2.62], "O29": [5.36, 9.92, -0.02], "O30": [5.7, 5.63, 7.79], "O31": [6.97, 3.06, 8.02], "O33": [3.6, 7.42, 7.32], "O34": [8.58, 7.67, 4.4], "O35": [7.62, 5.31, 9.58], "O36": [8.03, 8.72, 1.83], "O37": [6.41, 10.94, 2.26], "O38": [5.3, 1.17, 0.84], "O40": [2.42, 8.88, 0.85], "O42": [5.65, 3.86, 11.67], "O43": [1.07, 6.3, 4.99], "O44": [9.65, 4.43, 2.85], "O45": [0.92, 10.22, 2.72], "O46": [10.42, 9.35, 2.74], "O48": [10.71, 9.07, 6.28], "O51": [1.69, 5.72, 11.63], "O54": [10.69, 2.52, 1.3], "O55": [10.66, 3.87, 5.21], "O57": [4.9, 6.84, 3.96], "O58": [8.62, 6.48, 0.54], "O61": [3.08, 4.62, 9.42], "O62": [9.15, 2.94, 9.77], "O63": [8.0, 2.8, 4.33], "O64": [11.05, 11.34, 7.69], "O66": [3.13, 2.72, 5.09], "O67": [12.46, 3.55, 3.12], "O68": [0.54, 3.28, 0.56], "Te69": [6.74, 8.99, 4.79], "Te70": [9.73, 7.56, 2.93], "Te73": [8.08, 4.62, 4.26], "Te74": [10.69, 2.95, 3.38], "Te75": [2.17, 1.55, 6.3], "Te78": [0.8, 4.6, 1.92], "Te79": [2.76, 6.29, 10.24], "Te83": [7.1, 0.95, 2.95], "Te84": [7.33, 7.83, 0.34], "Te85": [10.82, 11.15, 5.86], "Te87": [11.99, 1.59, 0.36], "Te88": [10.98, 2.92, 6.81], "Te90": [8.7, 4.59, 11.04], "Te91": [3.57, 7.67, 2.85], "Te92": [8.33, 1.57, 8.84], "Te93": [0.2, 11.78, 3.55], "Te95": [3.49, 2.22, 3.24], "Te96": [0.4, 7.97, 4.39], "Te98": [5.35, 4.92, 1.91], "Te99": [10.31, 10.28, 9.45], "Te101": [4.7, 10.77, 1.48], "Ti102": [9.68, 10.52, 1.47]}}, {"charge": "−1", "unpaired_electrons": 1, "carriers": "on or beside the defect", "formation_energy_in_r2scan_ev": -3.17, "correction_included_in_hse06_ev": 0.15, "bonds_of_the_added_Ti": "O at 1.92, O at 1.96, O at 1.97, O at 2.02, O at 2.27 Å", "atoms_with_most_spin": [{"atom": "Ti102", "spin": 0.9}], "unpaired_electrons_tried_in_either_method": [1], "starts": {"HSE06": 2, "r²SCAN": 12}, "largest_force_ev_per_angstrom": 0.033, "relaxed_positions_of_atoms_that_moved_over_0.15_angstrom": {"O2": [9.31, 9.55, 11.0], "O9": [8.84, 0.36, 2.6], "O10": [11.18, 11.48, 1.1], "O11": [9.56, 11.91, 9.89], "O13": [-0.13, 10.71, 5.4], "O16": [11.19, 7.08, 4.13], "O18": [5.79, 6.94, 1.2], "O21": [7.17, 0.23, 4.76], "O22": [7.98, 9.54, 6.04], "O29": [5.43, 9.99, 0.03], "O34": [8.52, 7.57, 4.38], "O35": [7.62, 5.28, 9.58], "O36": [8.01, 8.76, 1.82], "O37": [6.49, 11.04, 2.28], "O40": [2.42, 8.88, 0.99], "O43": [1.08, 6.3, 5.03], "O44": [9.61, 4.44, 2.77], "O45": [0.86, 10.22, 2.74], "O46": [10.39, 9.35, 2.84], "O48": [10.7, 9.09, 6.31], "O51": [2.15, 5.67, 11.69], "O54": [10.69, 2.59, 1.23], "O58": [8.45, 6.39, 0.65], "O62": [9.19, 2.92, 9.78], "O63": [8.06, 2.79, 4.39], "Te70": [9.77, 7.57, 2.96], "Te73": [8.06, 4.62, 4.2], "Te83": [7.18, 1.05, 3.05], "Te84": [7.23, 7.81, 0.4], "Te87": [11.88, 1.43, 0.35], "Te99": [10.28, 10.2, 9.5], "Te101": [4.78, 10.9, 1.51], "Ti102": [9.46, 10.48, 1.52]}}, {"charge": "−2", "unpaired_electrons": 0, "carriers": "some trapped elsewhere in the film", "lowest_of_the_charges_tried_at_fermi_levels": "above 2.62 eV", "formation_energy_in_r2scan_ev": -1.81, "correction_included_in_hse06_ev": 0.49, "bonds_of_the_added_Ti": "O at 1.82, O at 1.87, O at 1.88, O at 1.90, O at 2.00 Å", "trapped_pairs": [{"what": "a pair of electrons", "mainly_on": [{"atom": "Te73", "share": 0.54, "from_the_added_atom_angstrom": 6.4, "bonds": "O at 1.94, O at 2.13, O at 2.14 Å"}]}], "other_minima": [{"uncorrected_energy_over_this_in_hse06_ev": 0.49, "unpaired_electrons": 0}], "unpaired_electrons_tried_in_either_method": [0, 2], "starts": {"HSE06": 2, "r²SCAN": 18}, "largest_force_ev_per_angstrom": 0.029, "relaxed_positions_of_atoms_that_moved_over_0.15_angstrom": {"O1": [0.53, 10.29, 10.7], "O2": [8.92, 9.33, 10.8], "O3": [12.22, 6.58, 7.3], "O4": [8.8, 9.65, 8.12], "O5": [4.79, 3.41, 3.23], "O6": [6.1, -0.19, 7.42], "O7": [4.26, 9.57, 8.68], "O8": [0.66, 0.77, 1.68], "O9": [9.09, -0.69, 2.54], "O10": [11.3, 10.27, 0.81], "O13": [-0.27, 10.61, 5.22], "O14": [4.54, 12.14, 9.52], "O15": [1.81, 6.8, 9.48], "O16": [11.34, 6.62, 4.37], "O17": [11.7, 1.31, 5.8], "O18": [5.82, 6.8, 0.99], "O19": [6.93, 5.17, 2.87], "O21": [7.36, 0.32, 4.72], "O22": [7.82, 9.56, 5.81], "O23": [4.51, 0.78, 3.75], "O24": [3.51, 0.22, 6.32], "O26": [6.41, 4.84, 5.66], "O27": [0.29, 3.38, 7.4], "O29": [5.58, 10.12, 0.0], "O30": [5.72, 5.66, 7.89], "O31": [7.23, 3.01, 7.74], "O32": [1.18, 1.08, 9.72], "O33": [3.79, 7.46, 7.23], "O34": [8.76, 7.56, 4.56], "O36": [7.97, 8.51, 1.71], "O39": [0.8, 7.05, 2.76], "O40": [2.4, 9.02, 1.26], "O41": [3.19, 2.4, 10.74], "O42": [5.45, 4.0, 11.75], "O43": [1.33, 6.37, 5.39], "O44": [9.33, 3.8, 2.74], "O45": [0.64, 9.99, 2.8], "O46": [10.53, 8.29, 2.41], "O47": [5.27, 10.21, 5.21], "O48": [10.59, 9.1, 6.08], "O49": [1.91, 10.61, 8.23], "O50": [10.35, 4.72, 7.82], "O51": [2.89, 5.53, 11.7], "O52": [7.01, 0.91, 9.85], "O53": [1.99, 4.11, 2.85], "O54": [10.69, 2.03, 1.36], "O55": [10.64, 3.75, 5.2], "O56": [1.46, 8.33, 7.27], "O57": [4.85, 7.43, 4.28], "O58": [8.56, 6.21, 0.63], "O59": [10.16, 7.34, 8.93], "O60": [10.57, 4.98, -0.54], "O61": [3.35, 4.53, 9.12], "O62": [9.2, 2.68, 9.79], "O63": [9.59, 1.44, 3.92], "O64": [11.19, 11.16, 7.74], "O65": [2.9, 2.33, 7.87], "O67": [11.77, 4.59, 2.43], "O68": [0.48, 3.23, 0.53], "Te69": [6.43, 8.78, 4.57], "Te70": [9.83, 6.73, 3.29], "Te71": [0.44, 9.15, 1.06], "Te73": [7.83, 4.13, 4.23], "Te74": [10.85, 2.86, 3.32], "Te76": [3.13, 9.31, 7.12], "Te78": [0.74, 4.87, 1.75], "Te79": [3.47, 6.16, 10.09], "Te80": [5.8, 10.74, 9.16], "Te81": [5.51, 0.43, 5.63], "Te82": [8.99, 8.31, 6.6], "Te83": [7.96, 0.79, 3.0], "Te84": [7.34, 7.59, 0.23], "Te85": [10.76, 11.19, 5.94], "Te86": [1.49, 6.41, 7.36], "Te87": [12.07, 1.64, 0.18], "Te88": [11.11, 2.92, 6.83], "Te91": [3.34, 7.99, 2.75], "Te93": [0.0, 11.65, 3.51], "Te94": [11.27, 5.88, 8.96], "Te95": [3.34, 2.23, 3.27], "Te96": [0.43, 7.74, 4.47], "Te98": [5.18, 5.05, 2.02], "Te99": [10.15, 9.95, 9.4], "Te100": [2.01, 3.04, 9.37], "Ti102": [9.63, 9.6, 1.43]}}]}